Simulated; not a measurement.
{"material": "amorphous Ge₀.₉Sc₀.₁O₁.₄₂N₀.₃₅ on 4H-SiC", "family": "amorphous insulators on GaN and silicon carbide", "design": {"channel": "4H-SiC", "host": "Ge", "guest": "Sc", "share": 0.1, "nitrogen": 0.2}, "what": "one cell of amorphous Ge₀.₉Sc₀.₁O₁.₄₂N₀.₃₅", "formula": "Sc4Ge36N14O57", "method": "Quenched from the melt with the learned potential PET-MAD, which also gave the vibrations, and relaxed with its cell in r²SCAN (our DFT code). The gap with vibrations is from one snapshot, so its difference from the gap at rest is noisy. A gap is at Γ. It passes over one filled level for every 20 anions, and up to as many empty ones that are spread over fewer than ten atoms. The optical permittivity is from r²SCAN in VASP.", "check_against_measurements": {"summary": "Barriers for holes were compared with 18 photoemission values from three groups, mostly of simple oxides on GaN. A change of insulator within one group's values was 0.63 eV off, against 1.03 eV for predicting no change, but among the metal oxides alone it was hardly better than predicting no change. Barriers for electrons failed the same check (1.6 eV off, no better than no change), and oxynitrides, the interface's own dipole and the other properties are unchecked.", "properties": {"barrier for holes": {"bar": "missed, with an error in a change of 0.63 eV, where 0.5 was allowed and predicting no change gives 1.03", "least_change_taken_as_resolved": "0.65 eV"}}, "failed": {"barrier for electrons": "an error in a change of 1.63 eV, against a bar of 0.50 and 1.60 for predicting no change"}}, "known_limit": "Against 12 measured cases on GaN and SiC, ten of this method's conduction edges were within about 0.8 eV, as often high as low. MgO's was about 3 eV too low, and that of an oxide of Al and Ti 1.5 eV too high. So a change in the barrier for electrons between insulators was no better than predicting none.", "caveats": ["By our own rule, a cell is partly crystallised if its cations' strongest Bragg peak is over half a perfect crystal's. Glassy ones have 0.15 to 0.4 of it, and some lie between.", "The hybrid's gaps of these glasses can miss those of real films by about 2 eV either way. Silica's is 9.9 eV against a measured 8.9 (Afanas'ev and Stesmans, 2000), and MgO's barriers on GaN are 2.3 eV for holes and 0.1 for electrons, against a measured 1.2 and 2.8 (Supardan and colleagues, 2019)."], "quench_ps": 15.0, "partly_crystallised": false, "density_g_cm3": 4.037, "optical_permittivity_zz": 3.076, "gap_ev": {"r2scan": 3.015, "hse06": 4.082, "dielectric_dependent_pbe0": 5.554, "dielectric_dependent_pbe0_with_vibrations": 5.191}, "cations": {"Ge": {"anions_around": 4.083, "median_bond_angstrom": 1.776}, "Sc": {"anions_around": 5.5, "median_bond_angstrom": 2.152}}, "largest_force_left_ev_angstrom": 0.027, "structure_from_learned_potential": {"lattice_angstrom": [[11.659, 0.0, 0.0], [0.0, 11.659, 0.0], [0.0, 0.0, 11.659]], "sites_fractional": [["Ge", 0.2766, 0.857, 0.731], ["O", 0.8975, 0.3779, 0.2449], ["Ge", 0.4256, 0.3154, 0.803], ["O", 0.6624, 0.4228, 0.3366], ["Sc", 0.0139, 0.4279, 0.926], ["Ge", 0.7488, 0.0509, 0.6409], ["Ge", 0.3434, 0.3249, 0.2031], ["O", 0.8623, 0.413, 0.032], ["O", 0.2494, 0.4131, 0.2944], ["N", 0.3771, 0.9813, 0.7709], ["O", 0.3137, 0.7091, 0.7927], ["Ge", 0.3916, 0.5867, 0.7511], ["Ge", 0.0172, 0.9978, 0.1163], ["O", 0.7201, 0.8348, 0.062], ["O", 0.9824, 0.9688, 0.9723], ["N", 0.1528, 0.8592, 0.826], ["O", 0.8132, 0.0626, 0.5063], ["Sc", 0.8668, 0.2268, 0.0702], ["O", 0.0007, 0.9076, 0.5461], ["Ge", 0.6985, 0.7267, 0.4145], ["O", 0.0583, 0.5167, 0.3618], ["N", 0.9301, 0.886, 0.1927], ["Ge", 0.225, 0.867, 0.2572], ["Ge", 0.9065, 0.2913, 0.369], ["O", 0.7817, 0.0765, 0.0583], ["O", 0.7503, 0.7196, 0.8157], ["O", 0.2218, 0.5914, 0.995], ["O", 0.4058, 0.2093, 0.908], ["O", 0.6965, 0.4997, 0.8721], ["O", 0.716, 0.263, 0.9526], ["Ge", 0.583, 0.7772, 0.0431], ["Ge", 0.7182, 0.4129, 0.9868], ["O", 0.5463, 0.8171, 0.9042], ["O", 0.5424, 0.632, 0.0213], ["O", 0.81, 0.9268, 0.6987], ["Ge", 0.6383, 0.4695, 0.7226], ["Ge", 0.1485, 0.9274, 0.5211], ["O", 0.5169, 0.1151, 0.1507], ["Ge", 0.7452, 0.0879, 0.3774], ["N", 0.19, 0.1027, 0.9185], ["N", 0.2877, 0.1918, 0.147], ["N", 0.3651, 0.4508, 0.1068], ["Ge", 0.9387, 0.1867, 0.7669], ["Ge", 0.2824, 0.4544, 0.97], ["O", 0.4606, 0.3073, 0.2908], ["O", 0.5464, 0.7509, 0.4135], ["Ge", 0.0878, 0.9907, 0.8692], ["Ge", 0.9942, 0.7495, 0.1487], ["Ge", 0.6042, 0.7363, 0.7873], ["Ge", 0.2315, 0.4132, 0.6816], ["O", 0.6158, 0.4248, 0.0978], ["Ge", 0.5073, 0.5246, 0.1178], ["N", 0.575, 0.3228, 0.7684], ["O", 0.9601, 0.5759, 0.8507], ["Ge", 0.6636, 0.0915, 0.1471], ["Ge", 0.3411, 0.0702, 0.8945], ["Ge", 0.6085, 0.2911, 0.2972], ["O", 0.1657, 0.084, 0.547], ["Ge", 0.4725, 0.7336, 0.2835], ["O", 0.8367, 0.3594, 0.4827], ["O", 0.1737, 0.3435, 0.99], ["O", 0.7272, 0.7478, 0.27], ["O", 0.1432, 0.9128, 0.3717], ["O", 0.007, 0.2611, 0.6525], ["N", 0.0282, 0.1572, 0.1156], ["O", 0.3805, 0.9899, 0.0162], ["O", 0.7748, 0.8257, 0.4947], ["N", 0.0565, 0.263, 0.3987], ["O", 0.4956, 0.5862, 0.2534], ["N", 0.7873, 0.1722, 0.7323], ["O", 0.759, 0.5965, 0.4544], ["O", 0.8612, 0.1617, 0.3114], ["O", 0.3163, 0.5274, 0.6328], ["Ge", 0.6627, 0.204, 0.8215], ["N", 0.2592, 0.8453, 0.5816], ["O", 0.7827, 0.5124, 0.678], ["Sc", 0.2182, 0.5844, 0.1788], ["Sc", 0.1164, 0.6917, 0.8788], ["O", 0.5697, 0.8445, 0.6892], ["O", 0.6101, 0.4304, 0.5731], ["O", 0.0245, 0.7318, 0.0062], ["O", 0.1801, 0.3594, 0.5427], ["O", 0.9306, 0.7101, 0.6651], ["O", 0.6953, 0.239, 0.1832], ["O", 0.011, 0.0571, 0.7567], ["O", 0.3152, 0.2885, 0.7019], ["O", 0.3201, 0.7348, 0.276], ["O", 0.1297, 0.7289, 0.2158], ["O", 0.5088, 0.8212, 0.1658], ["Ge", 0.3778, 0.0571, 0.1497], ["Ge", 0.9728, 0.5068, 0.2305], ["O", 0.9562, 0.266, 0.8939], ["N", 0.6961, 0.9907, 0.2664], ["O", 0.633, 0.186, 0.4028], ["N", 0.5437, 0.6031, 0.7309], ["Ge", 0.5294, 0.9822, 0.7382], ["O", 0.1585, 0.9411, 0.1377], ["Ge", 0.1394, 0.3947, 0.3958], ["Ge", 0.7168, 0.4544, 0.4742], ["Ge", 0.7744, 0.8717, 0.1995], ["Ge", 0.1637, 0.1924, 0.0448], ["N", 0.3816, 0.4601, 0.8539], ["O", 0.5987, 0.0575, 0.6242], ["O", 0.3487, 0.9625, 0.2609], ["O", 0.9069, 0.637, 0.2064], ["Ge", 0.8497, 0.6212, 0.7589], ["O", 0.1376, 0.4538, 0.7891], ["O", 0.0785, 0.4941, 0.1269], ["Ge", 0.8833, 0.8377, 0.6011], ["Ge", 0.0942, 0.2107, 0.5431], ["O", 0.5925, 0.0714, 0.8498]]}, "structure_after_r2scan": {"lattice_angstrom": [[11.542, -0.172, 0.106], [-0.172, 11.284, -0.196], [0.106, -0.196, 12.332]], "sites_fractional": [["Ge", 0.2637, 0.8381, 0.7349], ["O", 0.9451, 0.402, 0.2741], ["Ge", 0.4187, 0.3146, 0.8144], ["O", 0.6686, 0.4347, 0.3396], ["Sc", 0.0031, 0.4237, 0.8885], ["Ge", 0.7214, 0.0575, 0.6187], ["Ge", 0.3343, 0.3365, 0.1963], ["O", 0.8692, 0.4087, 0.0146], ["O", 0.2897, 0.3561, 0.3334], ["N", 0.3611, 0.9754, 0.773], ["O", 0.3352, 0.7148, 0.7933], ["Ge", 0.391, 0.5803, 0.7544], ["Ge", 0.0182, 0.9994, 0.1248], ["O", 0.7277, 0.8124, 0.062], ["O", 0.0237, 0.9112, 0.9992], ["N", 0.1428, 0.8441, 0.8309], ["O", 0.7748, 0.0815, 0.4885], ["Sc", 0.8579, 0.2207, 0.0327], ["O", 0.0067, 0.933, 0.5532], ["Ge", 0.7114, 0.7269, 0.3979], ["O", 0.1016, 0.5003, 0.4273], ["N", 0.9278, 0.8927, 0.2029], ["Ge", 0.2289, 0.8948, 0.2657], ["Ge", 0.9189, 0.2948, 0.3737], ["O", 0.767, 0.0661, 0.0388], ["O", 0.7569, 0.7336, 0.8029], ["O", 0.2015, 0.6058, 0.9942], ["O", 0.403, 0.2083, 0.9145], ["O", 0.6989, 0.5054, 0.8693], ["O", 0.7021, 0.2656, 0.9429], ["Ge", 0.5838, 0.7674, 0.0373], ["Ge", 0.7239, 0.4231, 0.9782], ["O", 0.556, 0.8136, 0.9082], ["O", 0.5152, 0.6262, 0.0238], ["O", 0.7904, 0.9316, 0.6606], ["Ge", 0.6426, 0.4661, 0.7218], ["Ge", 0.159, 0.9114, 0.5274], ["O", 0.5133, 0.1224, 0.1274], ["Ge", 0.7279, 0.0978, 0.3581], ["N", 0.1803, 0.1058, 0.9128], ["N", 0.2808, 0.2044, 0.127], ["N", 0.3505, 0.4595, 0.0999], ["Ge", 0.9208, 0.1577, 0.7602], ["Ge", 0.2672, 0.4678, 0.9742], ["O", 0.4868, 0.3557, 0.2176], ["O", 0.5619, 0.7678, 0.3936], ["Ge", 0.082, 0.9789, 0.8791], ["Ge", 0.9977, 0.7486, 0.1874], ["Ge", 0.6065, 0.7373, 0.7889], ["Ge", 0.2314, 0.3876, 0.6836], ["O", 0.6435, 0.4549, 0.0982], ["Ge", 0.5054, 0.5125, 0.1197], ["N", 0.5672, 0.3242, 0.7692], ["O", 0.9637, 0.6007, 0.8415], ["Ge", 0.6586, 0.0911, 0.1342], ["Ge", 0.3323, 0.0658, 0.894], ["Ge", 0.6188, 0.3089, 0.2698], ["O", 0.1957, 0.0692, 0.544], ["Ge", 0.4814, 0.7525, 0.2753], ["O", 0.8394, 0.363, 0.4797], ["O", 0.1479, 0.3579, 0.9881], ["O", 0.7412, 0.7304, 0.2581], ["O", 0.1506, 0.89, 0.3854], ["O", 0.0028, 0.2049, 0.6477], ["N", 0.0117, 0.1543, 0.0868], ["O", 0.3575, 0.985, 0.0127], ["O", 0.8027, 0.8353, 0.4563], ["N", 0.0596, 0.2406, 0.4105], ["O", 0.4657, 0.5986, 0.2378], ["N", 0.7712, 0.17, 0.7202], ["O", 0.7429, 0.6064, 0.4736], ["O", 0.8523, 0.1739, 0.3077], ["O", 0.3178, 0.5091, 0.6437], ["Ge", 0.6528, 0.2044, 0.8159], ["N", 0.2491, 0.8174, 0.5935], ["O", 0.7921, 0.5079, 0.6841], ["Sc", 0.2665, 0.6334, 0.1662], ["Sc", 0.069, 0.7178, 0.9381], ["O", 0.5617, 0.8397, 0.6965], ["O", 0.6189, 0.4177, 0.5785], ["O", 0.9742, 0.6735, 0.0665], ["O", 0.1949, 0.3188, 0.5533], ["O", 0.9235, 0.7167, 0.6392], ["O", 0.706, 0.2444, 0.1651], ["O", 0.9626, 0.0214, 0.8047], ["O", 0.3148, 0.2675, 0.7181], ["O", 0.3294, 0.7637, 0.284], ["O", 0.1537, 0.772, 0.1814], ["O", 0.5146, 0.8289, 0.1552], ["Ge", 0.3685, 0.0682, 0.1344], ["Ge", 0.0353, 0.5266, 0.3016], ["O", 0.9398, 0.2565, 0.8718], ["N", 0.6907, 0.9925, 0.2477], ["O", 0.608, 0.1932, 0.3619], ["N", 0.5464, 0.5957, 0.736], ["Ge", 0.5116, 0.9801, 0.7334], ["O", 0.1553, 0.9985, 0.1834], ["Ge", 0.1678, 0.3637, 0.4171], ["Ge", 0.7161, 0.4523, 0.4761], ["Ge", 0.7721, 0.8659, 0.1919], ["Ge", 0.1536, 0.2012, 0.034], ["N", 0.3622, 0.4609, 0.8577], ["O", 0.5694, 0.0563, 0.6192], ["O", 0.3569, 0.9888, 0.2534], ["O", 0.9698, 0.6626, 0.303], ["Ge", 0.8574, 0.6358, 0.7449], ["O", 0.1142, 0.4186, 0.7658], ["O", 0.1529, 0.5205, 0.2128], ["Ge", 0.8829, 0.8464, 0.5779], ["Ge", 0.0961, 0.1771, 0.5405], ["O", 0.5793, 0.0683, 0.8399]]}, "run_times": ["r²SCAN and HSE06 on the channel's crystal in our DFT code (8 atoms): 8 s on 16 vCPUs (Intel Xeon).", "melt, quench and vibrations of the glass with PET-MAD, 6 runs (111 atoms): 2,089 to 2,262 s each on 4 vCPUs (AMD EPYC).", "r²SCAN relaxation of the glass in our DFT code, 6 runs (111 atoms): 370 to 761 s each on 16 vCPUs (AMD EPYC, Intel Xeon).", "levels of the glass in our DFT code, once with HSE06 and twice with dielectric-dependent PBE0, 6 runs (111 atoms): 310 to 1,553 s each on 16 vCPUs (AMD EPYC, Intel Xeon).", "melt and quench of the insulator on the channel with PET-MAD, 10 runs (290 atoms): 1,181 to 2,045 s each on 16 vCPUs (AMD EPYC).", "r²SCAN relaxation of the stack in our DFT code, 10 runs (386 atoms): 203 to 824 s each on 16 vCPUs (AMD EPYC, Intel Xeon)."]}